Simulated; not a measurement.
{"formula": "C6H6Br2O3", "space_group": "C2/c", "property": "spin–orbit splittings at the band edges", "method": {"name": "r²SCAN with spin–orbit coupling", "program": "dft", "known_error": "In our tests on 11 semiconductors with no atom heavier than tellurium, r²SCAN's split-off energies were typically 5% under the measured ones (in Carrier and Wei, arXiv:cond-mat/0403409), while its gaps are usually too narrow, and its spin splittings have had only one test against measurement (Sakano et al., arXiv:1205.3005)."}, "notes": ["The bands, and so the gap, were made self-consistent with spin–orbit coupling, with no atom moved.", "The crystal has an inversion, which with time reversal keeps every level twofold, so no band's spins are split.", "Coordinates of k are in the reciprocal axes of the conventional cell.", "The remaining notes are on the crystal's structure and ground state.", "In a crystal of molecules, the gap in r²SCAN+rVV10 was typically 35 to 45% narrower than by G₀W₀ in our tests."], "structure": {"cell": {"a": 25.817, "b": 4.399, "c": 16.499, "beta": 119.81}, "sites": [["C", "8f", 0.0687, 0.1747, 0.4888], ["C", "8f", 0.0898, 0.2497, 0.4282], ["C", "8f", 0.0996, 0.0292, 0.0619], ["C", "8f", 0.1423, 0.1124, 0.4417], ["C", "8f", 0.1515, 0.1652, 0.0731], ["C", "8f", 0.1727, 0.0949, 0.0131], ["H", "8f", 0.0225, 0.5099, 0.3516], ["H", "8f", 0.028, 0.2777, 0.4798], ["H", "8f", 0.0688, 0.4166, 0.7489], ["H", "8f", 0.067, 0.4274, 0.1635], ["H", "8f", 0.0669, 0.09, 0.6419], ["H", "8f", 0.2135, 0.199, 0.0232], ["O", "8f", 0.0503, 0.4, 0.6812], ["O", "8f", 0.0612, 0.4502, 0.3577], ["O", "8f", 0.0801, 0.0959, 0.1227], ["Br", "8f", 0.1722, 0.2081, 0.3608], ["Br", "8f", 0.196, 0.4321, 0.1741]], "relaxed_in": "r²SCAN+rVV10", "starting_structure": "a measured one from the Crystallography Open Database"}, "values": {"r²SCAN_gap_without_the_coupling_eV": 3.32, "r²SCAN_gap_with_the_coupling_eV": 3.32, "valence_top_at": "near k = (0.17, 0.5, 0)", "conduction_bottom_at": "Γ", "valence_spin_splitting_meV": 0, "valence_spin_splitting_coefficient_α_eV_Å": 0, "conduction_spin_splitting_meV": 0, "conduction_spin_splitting_coefficient_α_eV_Å": 0}, "ground_state": {"method": "r²SCAN+rVV10", "program": "dft", "energy_above_hull_meV_per_atom": 215, "magnetic_order": "none"}, "notes_on_the_results": {"notes": ["Without the coupling, neither edge is a threefold level that lies clear of the other bands, so no split-off energy is given.", "The remaining notes are on the crystal's structure and ground state.", "Its volume ends 7% smaller than in the measured structure from which it began. The calculation leaves out thermal and zero-point expansion."]}, "run_times": {"this_property": ["r²SCAN single point, 2 runs (68 atoms): 18 s (20 k-points) and 30 s (60 k-points) on 16 vCPUs (Intel Xeon).", "r²SCAN single point with band energies, 2 runs (68 atoms, 20 k-points): 25 s (bands at 13 k-points) and 43 s (bands at 44 k-points) on 16 vCPUs (Intel Xeon).", "r²SCAN+SOC single point with band energies (68 atoms, 20 k-points, with a search for the band edges over many further k-points): 53 s on 16 vCPUs (Intel Xeon).", "Together these used 45 vCPU-minutes."]}}